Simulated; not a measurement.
{"material": "amorphous Fe₅₃Co₃₄Zr₁₃", "nominal_atomic_percent": {"Co": 34.0, "Fe": 53.0, "Zr": 13.0}, "how_its_cells_were_made": "The learned potential PET-OMat-S 1.0 cooled 4 melts of about 100 atoms (starting temperature 1500 to 1800 K) at 12 to 14 K/ps, with its pressure corrected to DFT's, to 45% of their starting temperature, and then to 300 K in a few ps. VASP, in r²SCAN at one k-point, with collinear spin from a ferromagnetic start, then relaxed each glass's atoms and volume at 0 K. So fast a quench leaves more disorder than a real glass has, and the composition may really crystallise or unmix.", "cell": "Number 2 of 3. One cell's values scatter about the glass's.", "atoms_in_the_cell": {"Co": 34, "Fe": 53, "Zr": 13}, "structure": {"method": "A learned potential's quench, relaxed in r²SCAN by VASP.", "cubic_cell_side_angstrom": 10.915, "positions_angstrom": {"Co": [[7.09, 4.62, 1.58], [0.27, 2.43, 5.9], [3.13, 5.96, 2.5], [10.83, 5.55, 0.21], [5.15, 2.82, 9.23], [8.08, 9.86, 9.3], [0.34, 2.92, 3.66], [8.82, 1.63, 6.09], [10.77, 0.87, 2.22], [6.32, 1.55, 2.12], [1.31, 9.02, 9.75], [4.04, 8.36, 1.86], [4.89, 3.08, 6.2], [2.3, 3.69, 2.87], [8.22, 8.57, 0.58], [4.02, 4.51, 4.17], [10.67, 9.69, 0.7], [2.65, 2.19, 10.47], [8.27, 0.29, 3.37], [10.7, 5.87, 6.79], [10.05, 8.07, 6.8], [2.23, 1.63, 1.83], [9.47, 9.37, 2.84], [0.28, 9.38, 5.13], [5.17, 0.96, 7.47], [9.36, 3.42, 10.73], [5.81, 5.37, 5.36], [6.08, 7.34, 0.87], [6.12, 9.82, 0.0], [6.59, 0.85, 9.55], [7.78, 8.61, 7.18], [0.73, 5.53, 2.56], [4.37, 6.47, 8.75], [5.87, 5.01, 10.36]], "Fe": [[1.25, 4.15, 7.28], [0.17, 1.84, 8.24], [10.06, 7.44, 1.54], [10.31, 0.52, 4.54], [1.53, 7.24, 6.04], [8.36, 9.69, 5.16], [9.44, 5.04, 2.19], [3.45, 4.34, 9.35], [2.1, 4.81, 0.58], [5.28, 9.58, 5.9], [4.11, 1.99, 3.47], [2.96, 2.27, 7.78], [5.7, 7.25, 6.85], [1.78, 0.91, 4.06], [9.91, 10.64, 7.06], [5.55, 6.02, 2.74], [4.25, 0.62, 9.69], [8.4, 5.93, 0.11], [5.69, 9.62, 8.35], [9.45, 3.46, 7.46], [5.71, 4.76, 7.8], [0.13, 1.4, 10.82], [6.99, 7.58, 4.8], [3.67, 10.26, 3.3], [10.38, 10.54, 9.41], [2.6, 9.5, 5.35], [3.48, 8.04, 7.24], [1.61, 5.23, 4.76], [7.42, 0.03, 7.26], [8.81, 1.6, 9.1], [9.9, 4.33, 5.08], [7.87, 7.07, 2.43], [0.9, 3.63, 9.69], [1.0, 9.8, 2.85], [7.47, 3.6, 5.64], [1.43, 0.49, 6.49], [4.05, 6.25, 0.27], [10.07, 5.16, 9.01], [1.13, 9.16, 7.51], [7.03, 2.73, 0.06], [2.56, 2.99, 5.34], [3.73, 0.81, 5.56], [7.71, 4.25, 9.13], [2.01, 10.6, 0.63], [1.83, 0.34, 9.16], [3.39, 10.39, 7.61], [1.6, 7.61, 3.63], [0.31, 3.27, 1.34], [6.04, 3.57, 3.6], [6.98, 2.44, 7.62], [7.78, 5.3, 4.0], [4.42, 0.34, 1.19], [3.5, 5.39, 6.63]], "Zr": [[4.47, 3.47, 1.16], [8.66, 2.7, 3.02], [8.47, 0.34, 0.74], [3.84, 8.85, 10.08], [9.95, 7.07, 4.34], [1.74, 6.42, 8.89], [6.38, 9.44, 2.75], [1.65, 7.67, 0.96], [4.1, 7.4, 4.55], [6.78, 7.28, 9.38], [9.91, 7.86, 9.44], [8.15, 5.93, 6.82], [6.38, 1.1, 4.89]]}}, "density": {"method": "The volume that VASP's r²SCAN gave after the learned potential's quench.", "known_error": "Against 31 measured amorphous metals it was 3% high on average, and its root-mean-square error in a change was 9%.", "g_per_cm3": 7.85}}